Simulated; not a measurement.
{"formula": "BeAs2", "space_group": "C2/c", "property": "dielectric response", "method": {"name": "r²SCAN perturbation theory, at 0 K", "program": "dft", "known_error": "In our tests against measurements, in r²SCAN, electronic permittivities of main-group and closed-shell compounds were typically 4% too high (65 crystals), and static ones under 20 were 4% off (85, mostly measured at room temperature)."}, "notes": ["In our tests on crystals that have gaps under 1.5 eV and no Pb or Bi, the electronic permittivity was up to 40% off.", "The indices and the reflectance, at normal incidence, hold well below the gap and above the vibrations, and the polarisability is by Clausius and Mossotti's relation. A single permittivity is a mean over directions, and the single index and the reflectance follow from the mean electronic permittivity. The principal indices are listed lowest first, and the birefringence is their spread.", "Tensors have x along a and y in the plane of a and b, and a Born tensor is that of the atom at its site's listed position, with a row for each direction of the field. An element's sites are numbered in the structure's order.", "The listed frequencies are harmonic, at Γ and transverse, with each degenerate set given once. Stability away from Γ wasn't calculated."], "caution": "Some of these results are doubtful; see the notes after them.", "values": {"static_permittivity": 11.8, "electronic_permittivity": 11.6, "ionic_permittivity": 0.25, "refractive_index": 3.4, "principal_refractive_indices": [3.353, 3.421, 3.422], "birefringence": 0.069, "reflectance_below_the_gap": 0.297, "electronic_polarisability_Å3_per_formula_unit": 10.5, "static_permittivity_tensor": [[12.0, 0, 0], [0, 12.0, 0], [0, 0, 11.5]], "electronic_permittivity_tensor": [[11.7, 0, 0], [0, 11.7, 0], [0, 0, 11.2]], "born_charges_e": [{"site": "Be1", "mean": 0.71, "tensor": [[0.63, 0, 0.03], [-0.02, 0.66, -0.05], [-0.02, 0.09, 0.85]]}, {"site": "Be2", "mean": 0.76, "tensor": [[0.76, 0.19, -0.04], [0.18, 0.74, -0.01], [0.1, 0.03, 0.77]]}, {"site": "As1", "mean": -0.45, "tensor": [[-0.45, 0, 0.37], [0, -0.51, 0], [0.36, 0, -0.39]]}, {"site": "As2", "mean": -0.47, "tensor": [[-0.52, 0, -0.42], [0, -0.65, 0], [-0.41, 0, -0.23]]}, {"site": "As3", "mean": -0.3, "tensor": [[-0.18, -0.33, 0.07], [-0.32, -0.13, 0.02], [-0.12, 0, -0.58]]}, {"site": "As4", "mean": -0.26, "tensor": [[-0.15, 0.6, -0.02], [0.61, -0.22, 0.09], [0.03, -0.08, -0.4]]}, {"site": "As5", "mean": -0.46, "tensor": [[-0.57, -0.14, -0.03], [-0.13, -0.48, -0.42], [0.04, -0.4, -0.33]]}], "infrared_active_frequencies_cm-1": [86, 96, 107, 107, 119, 124, 136, 156, 158, 183, 191, 222, 222, 241, 247, 251, 257, 259, 263, 264, 277, 487, 489, 492, 493, 506, 506, 531, 536, 577, 588, 591, 599], "permittivity_that_each_adds": [0.0, 0.0, 0.0, 0.0, 0.01, 0.01, 0.0, 0.0, 0.0, 0.0, 0.0, 0.0, 0.0, 0.01, 0.01, 0.0, 0.0, 0.0, 0.0, 0.0, 0.01, 0.0, 0.0, 0.02, 0.03, 0.0, 0.0, 0.0, 0.06, 0.03, 0.03, 0.02, 0.0], "other_optical_frequencies_cm-1": [76, 80, 81, 85, 102, 103, 110, 112, 125, 132, 132, 155, 155, 182, 215, 221, 235, 236, 250, 253, 256, 261, 265, 266, 483, 486, 488, 490, 505, 506, 527, 531, 576, 586, 593, 594], "highest_polar_longitudinal_frequency_cm-1": 599}, "structure": {"cell": {"a": 10.694, "b": 10.692, "c": 8.369, "beta": 108.61}, "sites": [["Be", "8f", 0.0826, 0.1862, 0.0755], ["Be", "8f", 0.17, 0.4389, 0.4242], ["As", "4e", 0, 0.0746, 0.25], ["As", "4e", 0, 0.5503, 0.25], ["As", "8f", 0.0798, 0.3125, 0.5705], ["As", "8f", 0.1691, 0.0627, 0.9273], ["As", "8f", 0.2381, 0.3122, 0.2504]], "relaxed_in": "r²SCAN", "starting_structure": "a guess, made by putting other elements into another crystal's structure, and relaxing or resizing it with learned potentials"}, "ground_state": {"method": "r²SCAN", "program": "dft", "energy_above_hull_meV_per_atom": 0, "magnetic_order": "none"}, "notes_on_the_results": {"notes": ["The k-mesh may be coarse for the vibrations. It wasn't refined further, since a small error in their forces would change the static permittivity by under 4%.", "The least direct gap is only 0.63 eV in r²SCAN, whose gaps are usually too narrow, so the electronic permittivity and the figures that grow with it may be too large. In our tests r²SCAN's ε∞ was 7% above measurement in GaAs, but 29% in Cu₂O, whose band edge has d states.", "Of the 0.25 that the ions add to the mean permittivity, 0.06 comes from the vibration at 536 cm⁻¹ (kinetic energy 94% Be), 0.03 from that at 588 cm⁻¹ (92% Be) and 0.03 from that at 577 cm⁻¹ (95% Be). The polar vibrations' mean frequency, weighted by what each adds and taken over inverse squares, is 348 cm⁻¹. That leaves out those under 124 cm⁻¹, which together add only 0.01.", "The lowest optical vibration's kinetic energy is 98% As, and the highest one's 97% Be.", "The structure's symmetry forbids piezoelectricity.", "The remaining notes are on the crystal's structure and ground state.", "At its size, the gap in r²SCAN is typically 20 to 40% too narrow, by our tests, and can be under half the real one."]}, "run_times": {"this_property": ["r²SCAN DFPT Γ-point phonons, permittivity and Born charges with their ground state (24 atoms, 100 k-points, further k-points of its own for the field's response): 5.8 min on 16 vCPUs (AMD EPYC)."]}}